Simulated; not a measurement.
{"formula": "BaSrHf2O6", "space_group": "I-42m", "property": "infrared spectrum", "method": {"name": "r²SCAN, from the harmonic vibrations at Γ and the Born charges", "program": "dft", "known_error": "In our tests of r²SCAN on 200 measured infrared and Raman lines of 41 crystals, half of the frequencies were within 1.6% and nine in ten within 7%, soft ones worst, but no intensity was compared with a measurement."}, "notes": ["By symmetry, the optical modes are 2A1 + 2B1, seen in Raman spectra alone; 5B2 + 8E, seen in both Raman and infrared spectra; and 2A2, seen in neither.", "Only a few kinds of bond are examined in naming a mode's motion, so it may also stretch others.", "The lines are at their harmonic, transverse frequencies, and a negative one is imaginary. Stability away from Γ wasn't calculated. Intensities are areas, averaged over directions and for a mole of the formula as it's written. A relative one has the largest as 100, and is null where symmetry forbids the line. Brackets give the direction of the field that is absorbed. Only the main shares of the kinetic energy are given.", "The values leave out spin–orbit coupling.", "The remaining notes are on the crystal's structure and ground state.", "The gap in r²SCAN is typically 20 to 30% too narrow, by our tests."], "caution": "Some of these results are doubtful; see the notes after them.", "structure": {"cell": {"a": 5.824, "c": 8.34}, "sites": [["Ba", "2a", 0, 0, 0], ["Sr", "2b", 0, 0, 0.5], ["Hf", "4d", 0, 0.5, 0.25], ["O", "4c", 0, 0.5, 0], ["O", "8i", 0.212, 0.212, 0.2595]], "relaxed_in": "r²SCAN", "starting_structure": "a calculated one from the Alexandria database"}, "values": {"infrared_active_lines": 13, "strongest_line_cm-1": null, "as_calculated_for_the_unstable_structure": {"strongest_line_cm-1": 193, "its_intensity_km_per_mol": 2607, "total_intensity_km_per_mol": 11375, "highest_polar_longitudinal_frequency_cm-1": 701, "lines": [{"frequency_cm-1": -35, "symmetry": "E (⊥ c)", "relative_intensity": 7, "raman_active": true, "kinetic_energy": "O 84%, Sr 16%"}, {"frequency_cm-1": 111, "symmetry": "E (⊥ c)", "relative_intensity": 19, "raman_active": true, "kinetic_energy": "Sr 64%, O 29%"}, {"frequency_cm-1": 122, "symmetry": "B2 (∥ c)", "relative_intensity": 4, "raman_active": true, "kinetic_energy": "Sr 79%, Ba 17%"}, {"frequency_cm-1": 124, "symmetry": "E (⊥ c)", "relative_intensity": 5, "raman_active": true, "kinetic_energy": "Ba 79%"}, {"frequency_cm-1": 131, "symmetry": "B2 (∥ c)", "relative_intensity": 6, "raman_active": true, "kinetic_energy": "Ba 63%, Hf 24%"}, {"frequency_cm-1": 183, "symmetry": "A1", "relative_intensity": null, "raman_active": true, "kinetic_energy": "O 100%"}, {"frequency_cm-1": 193, "symmetry": "E (⊥ c)", "relative_intensity": 100, "raman_active": true, "kinetic_energy": "Hf 54%, O 44%"}, {"frequency_cm-1": 213, "symmetry": "B2 (∥ c)", "relative_intensity": 92, "raman_active": true, "kinetic_energy": "O 77%, Hf 22%"}, {"frequency_cm-1": 222, "symmetry": "E (⊥ c)", "relative_intensity": 17, "raman_active": true, "kinetic_energy": "O 68%, Hf 31%"}, {"frequency_cm-1": 223, "symmetry": "B1", "relative_intensity": null, "raman_active": true, "kinetic_energy": "Hf 100%"}, {"frequency_cm-1": 243, "symmetry": "E (⊥ c)", "relative_intensity": 43, "raman_active": true, "kinetic_energy": "O 58%, Hf 42%"}, {"frequency_cm-1": 251, "symmetry": "A1", "relative_intensity": null, "raman_active": true, "kinetic_energy": "O 100%"}, {"frequency_cm-1": 391, "symmetry": "E (⊥ c)", "relative_intensity": 0, "raman_active": true, "kinetic_energy": "O 99%"}, {"frequency_cm-1": 397, "symmetry": "B2 (∥ c)", "relative_intensity": 0, "raman_active": true, "kinetic_energy": "O 99%"}, {"frequency_cm-1": 525, "symmetry": "E (⊥ c)", "relative_intensity": 95, "raman_active": true, "kinetic_energy": "O 99%", "motion": "stretches Hf–O"}, {"frequency_cm-1": 534, "symmetry": "B2 (∥ c)", "relative_intensity": 48, "raman_active": true, "kinetic_energy": "O 99%", "motion": "stretches Hf–O"}, {"frequency_cm-1": 580, "symmetry": "A2", "relative_intensity": null, "raman_active": false, "kinetic_energy": "O 100%", "motion": "stretches Hf–O"}, {"frequency_cm-1": 582, "symmetry": "B1", "relative_intensity": null, "raman_active": true, "kinetic_energy": "O 100%", "motion": "stretches Hf–O"}, {"frequency_cm-1": 818, "symmetry": "A2", "relative_intensity": null, "raman_active": false, "kinetic_energy": "O 100%", "motion": "stretches Hf–O"}]}}, "ground_state": {"method": "r²SCAN", "program": "dft", "energy_above_hull_meV_per_atom": 14, "magnetic_order": "none"}, "notes_on_the_results": {"notes": ["The second strongest line, at 525 cm⁻¹, is 95% as strong as the strongest, so a small error could make them change places. No line or strength counts as a value, since the structure is unstable.", "The Born charges, as means over directions and each element's atoms, are 2.70 for Ba, 2.54 for Sr, 5.69 for Hf and −2.77 for O. A line's dipole needn't follow from the mean Born charges, since their principal values run from −4.48 to −1.79 for O.", "An imaginary frequency means that in r²SCAN the crystal would distort along that vibration. Moving the atoms along the vibration at 35i cm⁻¹ would lower the space group to Cm or C2, or further, depending on how its components are combined."]}, "run_times": {"this_property": ["r²SCAN DFPT Γ-point phonons, permittivity and Born charges with their ground state (10 atoms, 75 k-points, further k-points of its own for the field's response): 24 s on 16 vCPUs (AMD EPYC)."]}}